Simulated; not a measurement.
{"formula": "BaIr6In12", "space_group": "R-3m", "property": "Mössbauer parameters", "of": {"nucleus": "193Ir"}, "method": {"name": "r²SCAN", "program": "dft", "known_error": "These runs use's own PAW data, which differ from the ground state's."}, "notes": ["Spin–orbit coupling is left out, which can move the gradients at and beside Ir and In. In our tests it moved some heavy elements' by next to nothing, and Bi's in Bi₂Se₃ by over half."], "values": {"sites": {"Ir": {"isomer_shift_mm_per_s": -0.51, "quadrupole_splitting_mm_per_s": 0.71, "Vzz_1e21_V_per_m2": 4.24, "asymmetry": 0.72, "Vzz_axis": "at right angles to c"}}}, "structure": {"cell": {"a": 12.472, "c": 9.297}, "sites": [["Ba", "3a", 0, 0, 0], ["Ir", "18h", 0.1389, 0.8611, 0.5969], ["In", "18g", 0.3782, 0, 0.5], ["In", "18h", 0.0895, 0.9105, 0.3311]], "relaxed_in": "r²SCAN", "starting_structure": "a calculated one from the Alexandria database"}, "ground_state": {"method": "r²SCAN", "program": "dft", "energy_above_hull_meV_per_atom": 35, "magnetic_order": "none"}, "notes_on_the_results": {"notes": ["The parameters are for atoms at rest. Velocities are for the γ ray of 73 keV. The splitting has the sign of eQVzz, for the ground level's tabulated quadrupole moment Q of +751 mb (Stone, IAEA, INDC(NDS)-0833, 2021).", "At Ir, a coarser mesh of k-points changes the quadrupole splitting by 0.07 mm/s.", "By Löwdin's projections in the DFT code, Ir's d orbitals hold 8.28 electrons, and dxy + dx²−y² − (dxz + dyz)/2 − dz² is −0.06, with z along the axis of Vzz. These counts move charge from anions to cations, so they compare only between sites with like neighbours, and to about 0.03 electron. A positive imbalance makes Vzz more positive, but uneven p orbitals, which aren't counted, often outweigh it.", "The isomer shift is against Ir metal, from the density at the nucleus by a straight line that is fitted to the measured shifts of 7 sites. So few sites make the known error itself unsure, and five of them are complex ions, which we calculated in salts of our own choice."]}, "run_times": {"this_property": ["r²SCAN single point with electric field gradients (19 atoms, 8×8×8 k-mesh): 2.6 min on 4 vCPUs (Intel Xeon).", "r²SCAN single point with electric field gradients on a coarser k-mesh as a check (19 atoms, 208 k-points): 40 s on 4 vCPUs (Intel Xeon).", "r²SCAN single point (19 atoms, 208 k-points): 28 s on 16 vCPUs (Intel Xeon).", "Together these used 20 vCPU-minutes."]}}